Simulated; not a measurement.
{"formula": "Ag2GaSnS4", "space_group": "I-4", "property": "orbital make-up of the electronic states", "method": {"name": "r²SCAN, with Löwdin's projections of the states", "program": "our DFT code", "known_error": "In our tests on 61 crystals, our DFT code and VASP agreed within 0.05 eV on a centre and 1 point on a share nine times in ten, but another choice of orbitals often changes a share by 10 to 60% of itself, and typically moves a centre by 0.1 eV, or by 0.3 for an early metal's d and 0.7 for a metal's p."}, "notes": ["Our DFT code projects the states on free atoms' orbitals, made orthogonal by Löwdin's method, and our own script averages over energy, so counts and shares are approximate.", "A shell's centre is the mean energy of the middle 80% of its filled states, over all its element's atoms, and its marks are the means around their 10% and 90% points. Its count includes its share of the bonds, so a formally empty shell has one too.", "Energies are from the Fermi level, and states are counted down to −12 eV, or −17 for Ga 4s, Ga 4p, Sn 5s, Sn 5p and S 3p. A shell may have gaps between its marks, so its centre is a mean and needn't be a level. Weight in a distant band can pull a mark far out, and the centre too.", "Densities of states are of both spins, and are converged to about 5%, except beside narrow peaks and in dips. Those at the Fermi level are averaged over about 0.1 eV, so beside a steep edge they take in its tail.", "The rest of the states lies in shells that aren't named, such as most elements' outer s, or in no orbital, as between the atoms. Most metals' empty p shells aren't projected on, so their neighbours' counts and shares take in part of that weight.", "These states are calculated without spin–orbit coupling, which would split Sn 5p."], "caution": "The crystal's structure or ground state is in some doubt; see the notes after the results.", "structure": {"cell": {"a": 5.821, "c": 11.315}, "sites": [["Ag", "2a", 0, 0, 0], ["Ag", "2c", 0, 0.5, 0.25], ["Ga", "2b", 0, 0, 0.5], ["Sn", "2d", 0, 0.5, 0.75], ["S", "8g", 0.2254, 0.234, 0.3854]], "relaxed_in": "r²SCAN", "starting_structure": "a calculated one from the Alexandria database"}, "values": {"filled_shells": {"Ag 4d": {"electrons_per_atom": 9.8, "centre_eV": -4.0, "lower_mark_eV": -5.2, "upper_mark_eV": -2.2}, "Ga 4s": {"electrons_per_atom": 1.0, "centre_eV": -9.17, "lower_mark_eV": -14.7, "upper_mark_eV": -5.3}, "Ga 4p": {"electrons_per_atom": 1.7, "centre_eV": null, "lower_mark_eV": null, "upper_mark_eV": -2.8}, "Sn 5s": {"electrons_per_atom": 1.6, "centre_eV": -6.95, "lower_mark_eV": -11.8, "upper_mark_eV": -0.3}, "Sn 5p": {"electrons_per_atom": 1.7, "centre_eV": null, "lower_mark_eV": null, "upper_mark_eV": -2.7}, "S 3p": {"electrons_per_atom": 4.7, "centre_eV": -4.01, "lower_mark_eV": -6.6, "upper_mark_eV": -1.6}}, "states_at_the_fermi_level_per_eV_per_atom": 0.24, "mean_states_per_eV_per_atom_in_ranges_from_the_fermi_level": {"−1.5 to 0 eV": 0.21, "−0.3 to 0 eV": 0.34, "0 to 0.3 eV": 0.22, "0 to 1.5 eV": 0.089}, "shares_at_the_fermi_level_percent": {"S 3p": 58, "Sn 5s": 27, "Ag 4d": 4, "Ga 4p": 3, "Ga 4s": 1, "the rest": 8}, "states_at_the_fermi_level_per_eV_per_atom_of_its_element": {"Ag 4d": 0.039, "Ga 4s": 0.013, "Ga 4p": 0.049, "Sn 5s": 0.52, "Sn 5p": 0.005, "S 3p": 0.28}}, "ground_state": {"method": "r²SCAN", "program": "our DFT code", "energy_above_hull_meV_per_atom": 95, "magnetic_order": "ferromagnetic", "kind_of_order_is_decided_in_this_method": false}, "notes_on_the_results": {"notes": ["Part of Ga 4p lies far down, among the s bands, which pull its lower mark down to −13.9 eV, and can pull its centre too, which comes out at −7.60 eV, so neither is given as a value.", "Part of Sn 5p lies far down, among the s bands, which pull its lower mark down to −13.9 eV, and can pull its centre too, which comes out at −5.75 eV, so neither is given as a value.", "Within 1.5 eV of the Fermi level the density of states, per eV and atom and averaged over about 0.1 eV, is highest (0.85) at −1.45 eV. Unaveraged, it is under 0.002, as in a gap or a very light band, from about +0.53 to +1.28 eV.", "The remaining notes are on the crystal's structure and ground state.", "The magnetic order is undecided, since no order with opposed spins was tried. DFT often gives a metal weak moments that the real one lacks, so this one's may not be real."]}, "run_times": {"this_property": ["Our DFT code, r²SCAN single point with density of states (8 atoms, 7×7×7 k-mesh, 13×13×13 k-mesh for the density of states, spin-polarised): 71 s on 16 vCPUs (AMD EPYC)."]}}